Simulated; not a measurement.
{"formula": "Pd3P2S8", "space_group": "P-3m1", "property": "relaxed structure and ground state", "method": {"name": "r²SCAN-L", "program": "VASP 6.6.1", "in_general": "The crystal is relaxed with density functional theory in VASP, a plane-wave PAW code, using r²SCAN-L, a meta-GGA functional that takes the density's Laplacian in place of the orbitals' kinetic energy, with spin. DFT starts from a learned potential's guess (PET-MAD or PET-OMat) where that lies near the starting structure, and from the starting structure too where the guess goes far. A few collinear magnetic orders are tried wherever a moment survives, and the relaxation keeps the starting symmetry unless such an order lowers it. All this is at 0 K, for perfectly ordered crystals, without zero-point energy, spin–orbit coupling, a Hubbard U or long-range dispersion forces. VASP gives the energies, forces and stresses, and our own optimiser moves the atoms and the cell, with the stress corrected for the finite cutoff. With moments it converges badly in VASP at these settings. In our tests on 16 small magnets a tenth of its runs failed, and only four crystals had a result after four or more hours on 16 CPUs. Four elements that it doesn't take here converged in it to energies that seem too low by over 0.1 eV per atom, and a compound could do the same.", "caveats": ["In our tests this functional took one or more elements, which it isn't run on, to energies that seem too low by over 0.1 eV per atom. A compound could do the same."]}, "structure": {"cell": {"a": 7.035, "c": 7.374}, "sites": [["Pd", "3e", 0.5, 0, 0], ["P", "2d", "1/3", "2/3", 0.3267], ["S", "2d", "1/3", "2/3", 0.5854], ["S", "6i", 0.1824, 0.8176, 0.1824]], "relaxed_in": "r²SCAN-L", "starting_structure": "a measured one from the Crystallography Open Database", "before_relaxation": {"space_group": "P-3m1", "cell": {"a": 6.836, "c": 7.239}, "sites": [["Pd", "3e", 0.5, 0, 0], ["P", "2d", "1/3", "2/3", 0.3], ["S", "2d", "1/3", "2/3", 0.58], ["S", "6i", 0.174, 0.826, 0.177]]}}, "values": {"volume_Å3_per_atom": 24.31, "density_g_per_cm3": 3.35, "formation_energy_eV_per_atom": -0.371, "band_gap_eV": 1.59, "least_direct_gap_eV": 1.68, "magnetic_order": "none"}, "measured": ["Measured at an unlisted temperature: a = 6.836 Å and c = 7.239 Å (Bither et al., Journal of Solid State Chemistry 3, 300, 1971; COD 1527147). The relaxed volume is 7.9% larger. In the measured cell, the relaxed fractional coordinates put every atom within 0.20 Å of its measured place."], "notes_on_the_results": {"notes": ["Relaxed Pd₃P₂S₈: space group P-3m1, 13 atoms in the primitive cell, 24.31 Å³ per atom, 3.35 g/cm³", "Neighbours: Pd has 4 S at 2.36 Å [PdS₄ square, angles 85 to 95°]. P has 4 S (1 at 1.91 and 3 at 2.12 Å). S1 has 1 P at 1.91 Å. S2 has 1 P at 2.12 Å and 2 Pd at 2.36 Å. The shortest Pd–Pd distance is 3.52 Å.", "The strongest bonds, judged by their lengths, form layers, and the shortest contact between those is Pd–S at 3.67 Å.", "DFT ends in this structure both from the starting structure and from a learned potential's guess.", "Formation energy: −0.371 eV per atom, from fcc Pd (space group Fm-3m, ferromagnetic in r²SCAN-L, unlike the real metal), black P (space group Cmce; measured enthalpies usually start from red P or else from white P, which lies higher) and orthorhombic S₈ (space group Fddd).", "Magnetism: no moments survive from a start with parallel spins.", "Band gap (r²SCAN-L): 1.59 eV, indirect, from A to K. The least direct gap is 1.68 eV, at K."]}, "run_times": {"this_calculation": ["VASP, r²SCAN-L single point, 2 runs (13 atoms, 18 k-points, spin-polarised, light settings): 3.7 to 4.1 min each on 4 vCPUs (Intel Xeon).", "The learned potential PET-OMat, finite-difference Hessian to precondition DFT's relaxation, 3 runs (13 atoms): 8 s each on 4 vCPUs (AMD EPYC), summing to 24 s.", "VASP, r²SCAN-L relaxation, 3 runs (13 atoms): from 4.2 min (18 k-points, 4 steps) to 6.1 min (18 k-points, 7 steps) on 16 vCPUs, summing to 15 min.", "VASP, r²SCAN-L single point with band energies (13 atoms, 36 k-points, bands at 59 k-points): 3.0 min on 16 vCPUs (AMD EPYC).", "Together these used 5.4 vCPU-hours."]}}